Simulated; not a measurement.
{"formula": "NaCaBe2(BO3)2F", "space_group": "Cc", "property": "relaxed structure and formation energy", "method": {"name": "r²SCAN", "program": "dft", "known_error": "On oxides and halides in our tests, it missed measured formation enthalpies by 0.07 eV per atom and volumes by 1% on average. Its competing phases and elements may have used one too. Put on one zero, their energies agreed within 0.13 meV per atom in nine of ten, but about one magnetic run in fifty ended in another state."}, "notes": ["A learned potential took the relaxation's first steps, and DFT finished it. No distortion of lower symmetry was looked for, except any that an order of spins or orbitals brings, so the crystal may be unstable against one.", "The hull is built from a list of measured and predicted phases of these elements, in the same method. Most of those were relaxed by a learned potential and then loosely by DFT, which in a few left the potential's cell as it was.", "A label such as Be1 counts that element's sites, in the structure's order.", "Our list of phases has no other structure of this formula, so none was compared.", "The gap in r²SCAN is typically 20 to 30% too narrow, by our tests."], "structure": {"cell": {"a": 4.625, "b": 8.007, "c": 14.153, "beta": 89.69}, "sites": [["Na", "4a", 0, 0.005, 0], ["Ca", "4a", 0.0119, 0.01, 0.2511], ["Be", "4a", 0.0072, 0.3189, 0.1135], ["Be", "4a", 0.0354, 0.3399, 0.8892], ["B", "4a", 0.0266, 0.3188, 0.3625], ["B", "4a", 0.4896, 0.1529, 0.1399], ["O", "4a", 0.1464, 0.4749, 0.3672], ["O", "4a", 0.1956, 0.1797, 0.3771], ["O", "4a", 0.2407, 0.2035, 0.8386], ["O", "4a", 0.2811, 0.3303, 0.6271], ["O", "4a", 0.3101, 0.2829, 0.1664], ["O", "4a", 0.3665, -0.0032, 0.1314], ["F", "4a", 0.1085, 0.3078, 0.0018]], "relaxed_in": "r²SCAN", "before_relaxation": {"source": "a measured one from the Crystallography Open Database", "space_group": "Cc", "cell": {"a": 4.623, "b": 8.008, "c": 14.182, "beta": 90}, "sites": [["Na", "4a", 0, 0.0004, 0], ["Ca", "4a", 0.0108, 0.0086, 0.2528], ["Be", "4a", 0.0118, 0.321, 0.1136], ["Be", "4a", 0.0218, 0.3415, 0.8899], ["B", "4a", 0.0198, 0.323, 0.3652], ["B", "4a", 0.4968, 0.1534, 0.1438], ["O", "4a", 0.138, 0.4769, 0.3688], ["O", "4a", 0.1893, 0.1858, 0.3766], ["O", "4a", 0.2265, 0.2031, 0.8446], ["O", "4a", 0.2929, 0.3341, 0.6302], ["O", "4a", 0.3147, 0.2825, 0.1674], ["O", "4a", 0.3738, 0.0015, 0.1372], ["F", "4a", 0.0979, 0.312, 0.0046]]}}, "values": {"formation_energy_eV_per_atom": -2.945, "energy_above_hull_meV_per_atom": 13, "cohesive_energy_eV_per_atom": 6.1, "band_gap_eV": 5.83, "gap_is_direct": false, "least_direct_gap_eV": 6.15, "density_g_per_cm3": 2.76, "volume_Å3_per_atom": 10.08, "magnetic_order": "none", "dimensions_of_bonding": 3, "is_polar": true, "nearest_neighbours_Å": {"B–O": 1.37, "Be–O": 1.59, "Be–F": 1.65, "Ca–O": 2.35, "Na–F": 2.4}, "neighbours": {"Na": "2 F at 2.40 and 2.48 Å, 6 O (4 at 2.45 to 2.52 and 2 at 2.99 to 3.08 Å) and 2 Be at 2.98 Å [2 more O at 3.38 to 3.46 Å]", "Ca": "8 O (6 at 2.35 to 2.42 and 2 at 2.84 to 2.89 Å) [3 more O at 3.38 to 3.47 Å]", "Be1 and Be2": "3 O at 1.59 to 1.62 Å and 1 F at 1.65 Å [BeO₃F tetrahedron, angles 101 to 118°]", "B1 and B2": "3 O at 1.37 to 1.38 Å", "O1, O2, O4 and O6": "1 B at 1.37 to 1.38 Å, 1 Be at 1.59 to 1.60 Å, 1 Ca at 2.35 to 2.42 Å and 1 Na at 2.45 to 2.52 Å", "O3 and O5": "1 B at 1.38 Å, 1 Be at 1.61 to 1.62 Å, 2 Ca (1 at 2.36 to 2.37 and 1 at 2.84 to 2.89 Å) and 1 Na at 2.99 to 3.08 Å", "F": "2 Be at 1.65 Å (149° apart) and 2 Na at 2.40 and 2.48 Å"}, "shortest_distances_of_other_pairs_Å": {"Ca–B": 2.93, "Ca–Be": 3.15, "Be–Be": 3.18, "Na–B": 3.24, "Na–Ca": 3.53}, "lowest_mixture_of_other_formulas": [{"formula": "Ca3Be6(B3O10)(BO3)2F", "space_group": "P6_3/m", "share_of_atoms": 0.734, "formation_energy_eV_per_atom": -3.024}, {"formula": "Na2BeB2O5", "space_group": "C2/c", "share_of_atoms": 0.118, "formation_energy_eV_per_atom": -2.558, "structure_is_from": "the Materials Project"}, {"formula": "NaF", "space_group": "Fm-3m", "share_of_atoms": 0.106, "formation_energy_eV_per_atom": -2.951, "structure_is_from": "the Materials Project"}, {"formula": "CaB2O4", "space_group": "Pccn", "share_of_atoms": 0.041, "formation_energy_eV_per_atom": -2.935, "structure_is_from": "the Materials Project"}], "energy_above_that_mixture_meV_per_atom": 13}, "measured": ["Measured at an unlisted temperature: a = 4.623 Å, b = 8.008 Å, c = 14.182 Å and β = 90.00° (Huang et al., Chemistry of Materials, 2011; COD 4000835). The relaxed volume is 0.2% smaller. In the measured cell, the relaxed fractional coordinates put every atom within 0.08 Å of its measured place. One Be atom's nearest F in the measured crystal lies at 1.60 Å, and in the relaxed one those two lie 1.65 Å apart. Either the calculation or the measurement may be at fault, since published coordinates are often much less sure than the cell.", "Measured: volume 10.10 Å³/atom (293 K, diffraction)."], "notes_on_the_results": {"notes": ["Through its 6 O and 2 F, Na shares faces with 2 Ca, edges with 4 Be, and corners with 2 Na, 2 Ca, 2 Be and 6 B. Through its 8 O, Ca shares faces with 2 Na, edges with 2 Be and 2 B, and corners with 2 Na, 4 Ca, 4 Be and 4 B. Through its 3 O and 1 F, each Be shares edges with 2 Na and 1 Ca, and corners with 1 Na, 2 Ca, 1 Be (Be–F–Be 149°) and 3 B. Through its 3 O, each B shares an edge with 1 Ca, and corners with 3 Na, 2 Ca and 3 Be.", "The formation energy is relative to bcc Na, fcc Ca, hcp Be, α-rhombohedral B, O₂ molecules and F₂ molecules.", "The relaxed crystal is itself among the listed phases, one from the Materials Project, and the Materials Project or the COD lists a sample in its space group.", "No moments survive from a start with parallel spins.", "The band gap is indirect, from the zone-boundary point k = (0.5, 0.5, 0) to Γ. The least direct gap lies at Γ. Here k is in the reciprocal axes of the conventional cell."]}, "run_times": {"relaxation_and_ground_state": ["The learned potential PET-MAD, first guess at the structure, which DFT may not use (26 atoms): 17 s on 4 vCPUs (AMD EPYC).", "r²SCAN single point, 2 runs (26 atoms): 11 s (42 k-points, spin-polarised) and 15 s (144 k-points) on 16 vCPUs (AMD EPYC).", "r²SCAN relaxation (26 atoms, 42 k-points, 5 steps): 13 s on 16 vCPUs (AMD EPYC).", "r²SCAN single point with band energies, 3 runs (26 atoms, 42 k-points): from 8 s (bands at 17 k-points) to 24 s (bands at 107 k-points) on 16 vCPUs (AMD EPYC), summing to 42 s.", "Together these used 23 vCPU-minutes."]}}